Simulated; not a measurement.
{"series": "the core lines of monoclinic HfO₂(001) on amorphous SiO₂ and of stacks of the same bonding, by the share of Zr among Hf and Zr", "what_changes": "the share of Zr among Hf and Zr", "about": "These values are gathered from the members' own records, and the series may have further members that aren't given here. A pair of members is compared in the methods that have both. The methods disagree on it if two put it in opposite orders, each by more than any stated margin, and it's otherwise too close to tell if one is within that margin. Signs are counted likewise. A percentage is null where the mean size is within the margin. Agreement between methods doesn't show that they're right.", "quantities": [{"quantity": "the mean O 1s binding energy from the valence edge of the first layer, in eV, in layer 2", "methods_and_checks": [{"for": ["0% (amorphous SiO₂, in a stack of monoclinic HfO₂(001) on amorphous SiO₂)"], "about": "XPS binding energies by ΔSCF in VASP 6.6.1, with plane waves to 420 eV and PAW potentials, in the screened hybrid HSE06, the meta-GGA r²SCAN and the GGA PBEsol, each self-consistent. A binding energy is the total energy with one core electron taken from one atom, less the ground state's, with the atoms held. The valence electrons relax about the hole. The hole is spherical and has no spin, and the other core electrons are frozen, so there are no multiplets, spin–orbit splittings, satellites or widths. The structures were relaxed beforehand in our DFT code's HSE06. The runs have the one k-point (¼, ¼, ¼). The electron leaves the cell, and the hole's periodic images are removed by this study's own solution of Komsa and Pasquarello's model, with the layers' calculated optical permittivities. That leaves a lone hole at its nearest interface, with the thick layer on each side going on for ever, and with any layer of under 8.5 Å between them as it is. No layer has free carriers. Each binding energy is calculated as a difference from the same line in a gas, and put on an absolute scale by the measured O 1s at 539.9 eV in H₂O (as given in Huang, J. Chem. Theory Comput., 20, 7990, 2024). A shift uses no measured value. The valence edge of monoclinic HfO₂ is its bulk's, at the layer's middle in the clean stack, in each functional's own bands, and a crystal's includes spin–orbit coupling. Its distance from this cell's last filled level is our DFT code's, with r²SCAN's for PBEsol. A measurement from the Fermi level is higher by that level's height over the edge. Against measurements, this study's HSE06 values (r²SCAN's at metals) were off on average by 0.32 eV (28.4%) in 55 shifts of atoms at interfaces or defects (with the right sign in 50 of the 51 of 0.3 eV or more), 0.33 eV (12.1%) in 16 shifts between layers (with the right sign in 16 of the 16 of 0.3 eV or more) and 0.42 eV (42% of a typical shift of 1 eV) in 38 lines counted from another element's or from a metal's Fermi level. Our marks are 25% with nine right signs in ten for each of the first two groups, and 0.5 eV for the third. By those, the first misses. Without GeO₂'s values, whose miss led us to change Ge's PAW file, the first group was 0.29 eV (26.6%) off, and the first misses. 49 more measured values have no calculated one. A measured peak's assignment to a bonding is itself often inferred, and some were measured on another shell, as Ga's and Ge's 3d. Of the shifts in the first two groups, O's 12 were 0.50 eV (32.1%) off. As a test of the frozen core, HSE06's shifts between gas molecules were set against all-electron ΔSCF in PySCF: O 1s was, on average over 15 shifts, 0.02 eV (1%) off. Each value is a layer's mean, in one small model, and atoms of one bonding differ by a few tenths of an eV in a glass. The core is frozen but for the hole."}, {"for": ["100% (amorphous SiO₂, in a stack of monoclinic ZrO₂(001) on amorphous SiO₂)"], "about": "XPS binding energies by ΔSCF in VASP 6.6.1, with plane waves to 420 eV and PAW potentials, in the screened hybrid HSE06, the meta-GGA r²SCAN and the GGA PBEsol, each self-consistent. A binding energy is the total energy with one core electron taken from one atom, less the ground state's, with the atoms held. The valence electrons relax about the hole. The hole is spherical and has no spin, and the other core electrons are frozen, so there are no multiplets, spin–orbit splittings, satellites or widths. The structures were relaxed beforehand in our DFT code's HSE06. The runs have the one k-point (¼, ¼, ¼). The electron leaves the cell, and the hole's periodic images are removed by this study's own solution of Komsa and Pasquarello's model, with the layers' calculated optical permittivities. That leaves a lone hole at its nearest interface, with the thick layer on each side going on for ever, and with any layer of under 8.5 Å between them as it is. No layer has free carriers. Each binding energy is calculated as a difference from the same line in a gas, and put on an absolute scale by the measured O 1s at 539.9 eV in H₂O (as given in Huang, J. Chem. Theory Comput., 20, 7990, 2024). A shift uses no measured value. The valence edge of monoclinic ZrO₂ is its bulk's, at the layer's middle in the clean stack, in each functional's own bands, and a crystal's includes spin–orbit coupling. Its distance from this cell's last filled level is our DFT code's, with r²SCAN's for PBEsol. A measurement from the Fermi level is higher by that level's height over the edge. Against measurements, this study's HSE06 values (r²SCAN's at metals) were off on average by 0.32 eV (28.4%) in 55 shifts of atoms at interfaces or defects (with the right sign in 50 of the 51 of 0.3 eV or more), 0.33 eV (12.1%) in 16 shifts between layers (with the right sign in 16 of the 16 of 0.3 eV or more) and 0.42 eV (42% of a typical shift of 1 eV) in 38 lines counted from another element's or from a metal's Fermi level. Our marks are 25% with nine right signs in ten for each of the first two groups, and 0.5 eV for the third. By those, the first misses. Without GeO₂'s values, whose miss led us to change Ge's PAW file, the first group was 0.29 eV (26.6%) off, and the first misses. 49 more measured values have no calculated one. A measured peak's assignment to a bonding is itself often inferred, and some were measured on another shell, as Ga's and Ge's 3d. Of the shifts in the first two groups, O's 12 were 0.50 eV (32.1%) off. As a test of the frozen core, HSE06's shifts between gas molecules were set against all-electron ΔSCF in PySCF: O 1s was, on average over 15 shifts, 0.02 eV (1%) off. Each value is a layer's mean, in one small model, and atoms of one bonding differ by a few tenths of an eV in a glass. The core is frozen but for the hole."}], "members": [{"member": "0% (amorphous SiO₂, in a stack of monoclinic HfO₂(001) on amorphous SiO₂)", "note": "In our DFT code's HSE06 its barrier for holes from monoclinic HfO₂ into amorphous SiO₂, as a mean over its interfaces, is 0.44 eV (43%) under the median of 2 laboratories' measurements.", "HSE06": 529.23, "r²SCAN": 530.0, "PBEsol": 530.33}, {"member": "100% (amorphous SiO₂, in a stack of monoclinic ZrO₂(001) on amorphous SiO₂)", "HSE06": 529.24, "r²SCAN": 529.97, "PBEsol": 530.31}], "agreement": {"margin": 0.1, "all methods": {"on_each_member's_sign": {"agree": 2, "disagree": 0}, "on_each_pair's_order": {"agree": 0, "disagree": 0, "too_close_to_tell": 1}}, "r²SCAN against HSE06": {"on_each_member's_sign": {"agree": 2, "disagree": 0}, "on_each_pair's_order": {"agree": 0, "disagree": 0, "too_close_to_tell": 1}, "mean_difference": 0.75, "mean_absolute_difference_as_percent_of_the_mean_size": 0.1, "mean_absolute_difference_in_changes_between_members_as_percent_of_their_mean_size": null}, "PBEsol against HSE06": {"on_each_member's_sign": {"agree": 2, "disagree": 0}, "on_each_pair's_order": {"agree": 0, "disagree": 0, "too_close_to_tell": 1}, "mean_difference": 1.08, "mean_absolute_difference_as_percent_of_the_mean_size": 0.2, "mean_absolute_difference_in_changes_between_members_as_percent_of_their_mean_size": null}}}, {"quantity": "the mean Si 2p binding energy from the valence edge of the first layer, in eV, in layer 2", "methods_and_checks": [{"for": ["0% (amorphous SiO₂, in a stack of monoclinic HfO₂(001) on amorphous SiO₂)"], "about": "XPS binding energies by ΔSCF in VASP 6.6.1, with plane waves to 420 eV and PAW potentials, in the screened hybrid HSE06, the meta-GGA r²SCAN and the GGA PBEsol, each self-consistent. A binding energy is the total energy with one core electron taken from one atom, less the ground state's, with the atoms held. The valence electrons relax about the hole. The hole is spherical and has no spin, and the other core electrons are frozen, so there are no multiplets, spin–orbit splittings, satellites or widths. The structures were relaxed beforehand in our DFT code's HSE06. The runs have the one k-point (¼, ¼, ¼). The electron leaves the cell, and the hole's periodic images are removed by this study's own solution of Komsa and Pasquarello's model, with the layers' calculated optical permittivities. That leaves a lone hole at its nearest interface, with the thick layer on each side going on for ever, and with any layer of under 8.5 Å between them as it is. No layer has free carriers. Each binding energy is calculated as a difference from the same line in a gas, and put on an absolute scale by the measured Si 2p at 107.3 eV in SiH₄ (as given in Ozaki, arXiv:1607.05544, 2016). A shift uses no measured value. The valence edge of monoclinic HfO₂ is its bulk's, at the layer's middle in the clean stack, in each functional's own bands, and a crystal's includes spin–orbit coupling. Its distance from this cell's last filled level is our DFT code's, with r²SCAN's for PBEsol. A measurement from the Fermi level is higher by that level's height over the edge. Against measurements, this study's HSE06 values (r²SCAN's at metals) were off on average by 0.32 eV (28.4%) in 55 shifts of atoms at interfaces or defects (with the right sign in 50 of the 51 of 0.3 eV or more), 0.33 eV (12.1%) in 16 shifts between layers (with the right sign in 16 of the 16 of 0.3 eV or more) and 0.42 eV (42% of a typical shift of 1 eV) in 38 lines counted from another element's or from a metal's Fermi level. Our marks are 25% with nine right signs in ten for each of the first two groups, and 0.5 eV for the third. By those, the first misses. Without GeO₂'s values, whose miss led us to change Ge's PAW file, the first group was 0.29 eV (26.6%) off, and the first misses. 49 more measured values have no calculated one. A measured peak's assignment to a bonding is itself often inferred, and some were measured on another shell, as Ga's and Ge's 3d. Of the shifts in the first two groups, Si's 36 were 0.20 eV (10.8%) off. As a test of the frozen core, HSE06's shifts between gas molecules were set against all-electron ΔSCF in PySCF: Si 2p was, on average over 5 shifts, 0.26 eV (12%) too large. Each value is a layer's mean, in one small model, and atoms of one bonding differ by a few tenths of an eV in a glass. The core is frozen but for the hole."}, {"for": ["100% (amorphous SiO₂, in a stack of monoclinic ZrO₂(001) on amorphous SiO₂)"], "about": "XPS binding energies by ΔSCF in VASP 6.6.1, with plane waves to 420 eV and PAW potentials, in the screened hybrid HSE06, the meta-GGA r²SCAN and the GGA PBEsol, each self-consistent. A binding energy is the total energy with one core electron taken from one atom, less the ground state's, with the atoms held. The valence electrons relax about the hole. The hole is spherical and has no spin, and the other core electrons are frozen, so there are no multiplets, spin–orbit splittings, satellites or widths. The structures were relaxed beforehand in our DFT code's HSE06. The runs have the one k-point (¼, ¼, ¼). The electron leaves the cell, and the hole's periodic images are removed by this study's own solution of Komsa and Pasquarello's model, with the layers' calculated optical permittivities. That leaves a lone hole at its nearest interface, with the thick layer on each side going on for ever, and with any layer of under 8.5 Å between them as it is. No layer has free carriers. Each binding energy is calculated as a difference from the same line in a gas, and put on an absolute scale by the measured Si 2p at 107.3 eV in SiH₄ (as given in Ozaki, arXiv:1607.05544, 2016). A shift uses no measured value. The valence edge of monoclinic ZrO₂ is its bulk's, at the layer's middle in the clean stack, in each functional's own bands, and a crystal's includes spin–orbit coupling. Its distance from this cell's last filled level is our DFT code's, with r²SCAN's for PBEsol. A measurement from the Fermi level is higher by that level's height over the edge. Against measurements, this study's HSE06 values (r²SCAN's at metals) were off on average by 0.32 eV (28.4%) in 55 shifts of atoms at interfaces or defects (with the right sign in 50 of the 51 of 0.3 eV or more), 0.33 eV (12.1%) in 16 shifts between layers (with the right sign in 16 of the 16 of 0.3 eV or more) and 0.42 eV (42% of a typical shift of 1 eV) in 38 lines counted from another element's or from a metal's Fermi level. Our marks are 25% with nine right signs in ten for each of the first two groups, and 0.5 eV for the third. By those, the first misses. Without GeO₂'s values, whose miss led us to change Ge's PAW file, the first group was 0.29 eV (26.6%) off, and the first misses. 49 more measured values have no calculated one. A measured peak's assignment to a bonding is itself often inferred, and some were measured on another shell, as Ga's and Ge's 3d. Of the shifts in the first two groups, Si's 36 were 0.20 eV (10.8%) off. As a test of the frozen core, HSE06's shifts between gas molecules were set against all-electron ΔSCF in PySCF: Si 2p was, on average over 5 shifts, 0.26 eV (12%) too large. Each value is a layer's mean, in one small model, and atoms of one bonding differ by a few tenths of an eV in a glass. The core is frozen but for the hole."}], "members": [{"member": "0% (amorphous SiO₂, in a stack of monoclinic HfO₂(001) on amorphous SiO₂)", "note": "In our DFT code's HSE06 its barrier for holes from monoclinic HfO₂ into amorphous SiO₂, as a mean over its interfaces, is 0.44 eV (43%) under the median of 2 laboratories' measurements.", "HSE06": 100.25, "r²SCAN": 100.96, "PBEsol": 101.05}, {"member": "100% (amorphous SiO₂, in a stack of monoclinic ZrO₂(001) on amorphous SiO₂)", "HSE06": 100.27, "r²SCAN": 100.93, "PBEsol": 101.03}], "agreement": {"margin": 0.1, "all methods": {"on_each_member's_sign": {"agree": 2, "disagree": 0}, "on_each_pair's_order": {"agree": 0, "disagree": 0, "too_close_to_tell": 1}}, "r²SCAN against HSE06": {"on_each_member's_sign": {"agree": 2, "disagree": 0}, "on_each_pair's_order": {"agree": 0, "disagree": 0, "too_close_to_tell": 1}, "mean_difference": 0.685, "mean_absolute_difference_as_percent_of_the_mean_size": 0.7, "mean_absolute_difference_in_changes_between_members_as_percent_of_their_mean_size": null}, "PBEsol against HSE06": {"on_each_member's_sign": {"agree": 2, "disagree": 0}, "on_each_pair's_order": {"agree": 0, "disagree": 0, "too_close_to_tell": 1}, "mean_difference": 0.78, "mean_absolute_difference_as_percent_of_the_mean_size": 0.8, "mean_absolute_difference_in_changes_between_members_as_percent_of_their_mean_size": null}}}, {"quantity": "the mean O 1s binding energy from the valence edge of the first layer, in eV, in layer 1", "methods_and_checks": [{"for": ["0% (monoclinic HfO₂, in a stack of monoclinic HfO₂(001) on amorphous SiO₂)"], "about": "XPS binding energies by ΔSCF in VASP 6.6.1, with plane waves to 420 eV and PAW potentials, in the screened hybrid HSE06, the meta-GGA r²SCAN and the GGA PBEsol, each self-consistent. A binding energy is the total energy with one core electron taken from one atom, less the ground state's, with the atoms held. The valence electrons relax about the hole. The hole is spherical and has no spin, and the other core electrons are frozen, so there are no multiplets, spin–orbit splittings, satellites or widths. The structures were relaxed beforehand in our DFT code's HSE06. The runs have the one k-point (¼, ¼, ¼). The electron leaves the cell, and the hole's periodic images are removed by this study's own solution of Komsa and Pasquarello's model, with the layers' calculated optical permittivities. That leaves a lone hole at its nearest interface, with the thick layer on each side going on for ever, and with any layer of under 8.5 Å between them as it is. No layer has free carriers. Each binding energy is calculated as a difference from the same line in a gas, and put on an absolute scale by the measured O 1s at 539.9 eV in H₂O (as given in Huang, J. Chem. Theory Comput., 20, 7990, 2024). A shift uses no measured value. The valence edge of monoclinic HfO₂ is its bulk's, at the layer's middle in the clean stack, in each functional's own bands, and a crystal's includes spin–orbit coupling. Its distance from this cell's last filled level is our DFT code's, with r²SCAN's for PBEsol. A measurement from the Fermi level is higher by that level's height over the edge. Against measurements, this study's HSE06 values (r²SCAN's at metals) were off on average by 0.32 eV (28.4%) in 55 shifts of atoms at interfaces or defects (with the right sign in 50 of the 51 of 0.3 eV or more), 0.33 eV (12.1%) in 16 shifts between layers (with the right sign in 16 of the 16 of 0.3 eV or more) and 0.42 eV (42% of a typical shift of 1 eV) in 38 lines counted from another element's or from a metal's Fermi level. Our marks are 25% with nine right signs in ten for each of the first two groups, and 0.5 eV for the third. By those, the first misses. Without GeO₂'s values, whose miss led us to change Ge's PAW file, the first group was 0.29 eV (26.6%) off, and the first misses. 49 more measured values have no calculated one. A measured peak's assignment to a bonding is itself often inferred, and some were measured on another shell, as Ga's and Ge's 3d. Of the shifts in the first two groups, O's 12 were 0.50 eV (32.1%) off. As a test of the frozen core, HSE06's shifts between gas molecules were set against all-electron ΔSCF in PySCF: O 1s was, on average over 15 shifts, 0.02 eV (1%) off. Each value is a layer's mean, in one small model, and atoms of one bonding differ by a few tenths of an eV in a glass. The core is frozen but for the hole."}, {"for": ["100% (monoclinic ZrO₂, in a stack of monoclinic ZrO₂(001) on amorphous SiO₂)"], "about": "XPS binding energies by ΔSCF in VASP 6.6.1, with plane waves to 420 eV and PAW potentials, in the screened hybrid HSE06, the meta-GGA r²SCAN and the GGA PBEsol, each self-consistent. A binding energy is the total energy with one core electron taken from one atom, less the ground state's, with the atoms held. The valence electrons relax about the hole. The hole is spherical and has no spin, and the other core electrons are frozen, so there are no multiplets, spin–orbit splittings, satellites or widths. The structures were relaxed beforehand in our DFT code's HSE06. The runs have the one k-point (¼, ¼, ¼). The electron leaves the cell, and the hole's periodic images are removed by this study's own solution of Komsa and Pasquarello's model, with the layers' calculated optical permittivities. That leaves a lone hole at its nearest interface, with the thick layer on each side going on for ever, and with any layer of under 8.5 Å between them as it is. No layer has free carriers. Each binding energy is calculated as a difference from the same line in a gas, and put on an absolute scale by the measured O 1s at 539.9 eV in H₂O (as given in Huang, J. Chem. Theory Comput., 20, 7990, 2024). A shift uses no measured value. The valence edge of monoclinic ZrO₂ is its bulk's, at the layer's middle in the clean stack, in each functional's own bands, and a crystal's includes spin–orbit coupling. Its distance from this cell's last filled level is our DFT code's, with r²SCAN's for PBEsol. A measurement from the Fermi level is higher by that level's height over the edge. Against measurements, this study's HSE06 values (r²SCAN's at metals) were off on average by 0.32 eV (28.4%) in 55 shifts of atoms at interfaces or defects (with the right sign in 50 of the 51 of 0.3 eV or more), 0.33 eV (12.1%) in 16 shifts between layers (with the right sign in 16 of the 16 of 0.3 eV or more) and 0.42 eV (42% of a typical shift of 1 eV) in 38 lines counted from another element's or from a metal's Fermi level. Our marks are 25% with nine right signs in ten for each of the first two groups, and 0.5 eV for the third. By those, the first misses. Without GeO₂'s values, whose miss led us to change Ge's PAW file, the first group was 0.29 eV (26.6%) off, and the first misses. 49 more measured values have no calculated one. A measured peak's assignment to a bonding is itself often inferred, and some were measured on another shell, as Ga's and Ge's 3d. Of the shifts in the first two groups, O's 12 were 0.50 eV (32.1%) off. As a test of the frozen core, HSE06's shifts between gas molecules were set against all-electron ΔSCF in PySCF: O 1s was, on average over 15 shifts, 0.02 eV (1%) off. Each value is a layer's mean, in one small model, and atoms of one bonding differ by a few tenths of an eV in a glass. The core is frozen but for the hole."}], "members": [{"member": "0% (monoclinic HfO₂, in a stack of monoclinic HfO₂(001) on amorphous SiO₂)", "note": "In our DFT code's HSE06 its barrier for holes from monoclinic HfO₂ into amorphous SiO₂, as a mean over its interfaces, is 0.44 eV (43%) under the median of 2 laboratories' measurements.", "HSE06": 527.41, "r²SCAN": 528.12, "PBEsol": 528.53}, {"member": "100% (monoclinic ZrO₂, in a stack of monoclinic ZrO₂(001) on amorphous SiO₂)", "HSE06": 527.24, "r²SCAN": 527.89, "PBEsol": 528.32}], "agreement": {"margin": 0.1, "all methods": {"on_each_member's_sign": {"agree": 2, "disagree": 0}, "on_each_pair's_order": {"agree": 1, "disagree": 0}}, "r²SCAN against HSE06": {"on_each_member's_sign": {"agree": 2, "disagree": 0}, "on_each_pair's_order": {"agree": 1, "disagree": 0}, "mean_difference": 0.68, "mean_absolute_difference_as_percent_of_the_mean_size": 0.1, "mean_absolute_difference_in_changes_between_members_as_percent_of_their_mean_size": 35.3}, "PBEsol against HSE06": {"on_each_member's_sign": {"agree": 2, "disagree": 0}, "on_each_pair's_order": {"agree": 1, "disagree": 0}, "mean_difference": 1.1, "mean_absolute_difference_as_percent_of_the_mean_size": 0.2, "mean_absolute_difference_in_changes_between_members_as_percent_of_their_mean_size": 23.5}}}]}